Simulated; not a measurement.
{"formula": "Pd6Au2Sn", "space_group": "P4_2/mnm", "property": "relaxed structure and formation energy", "method": {"name": "r²SCAN", "program": "dft", "known_error": "On alloys and other crystals with few anions or none in our tests, it missed measured formation enthalpies by 0.05 eV per atom and volumes by 1.5% on average. Its competing phases and elements may have used any of our builds. Put on one zero, their energies agreed within 0.13 meV per atom in nine of ten, but about one magnetic run in fifty ended in another state."}, "notes": ["A learned potential took the relaxation's first steps, and DFT finished it. No distortion of lower symmetry was looked for, except any that an order of spins or orbitals brings, so the crystal may be unstable against one.", "The values with spin–orbit coupling rest on a further run, with no atom moved. All the others leave it out.", "The hull is built from a list of measured and predicted phases of these elements, in the same method. Most of those were relaxed by a learned potential and then loosely by DFT, which in a few left the potential's cell as it was.", "In our tests the cohesive energies of 22 transition metals missed by 0.4 eV per atom on average, and a compound carries its elements' errors in proportion.", "The states at the Fermi level are averaged over about 0.1 eV.", "A label such as Pd1 counts that element's sites, in the structure's order.", "The formation energy is relative to fcc Pd (ferromagnetic in r²SCAN, unlike the real metal; the moments lower that metal by about 10 meV per Pd atom), fcc Au and grey Sn.", "Our list of phases has no other structure of this formula, so none was compared.", "r²SCAN puts grey tin, the reference for Sn, about 0.1 eV per atom too far below white tin, the metal (against the real difference in Mehl et al., arXiv:2010.07168). So a metal's formation energy can be about 0.1 eV too high for each Sn atom, as our fit to measured intermetallics also finds, with a wide scatter. That changes its energy above the hull only where elemental Sn is a competing phase."], "structure": {"cell": {"a": 8.327, "c": 4.16}, "sites": [["Pd", "4f", 0.3507, 0.3507, 0], ["Pd", "8i", 0.0138, 0.333, 0], ["Au", "4g", 0.314, 0.686, 0], ["Sn", "2a", 0, 0, 0]], "relaxed_in": "r²SCAN", "before_relaxation": {"source": "a calculated one from the Alexandria database", "space_group": "P4_2/mnm", "cell": {"a": 8.397, "c": 4.21}, "sites": [["Pd", "4f", 0.35, 0.35, 0], ["Pd", "8i", 0.0137, 0.3333, 0], ["Au", "4g", 0.3144, 0.6856, 0], ["Sn", "2a", 0, 0, 0]]}}, "values": {"formation_energy_eV_per_atom": -0.246, "energy_above_hull_meV_per_atom": 45, "cohesive_energy_eV_per_atom": 4.1, "band_gap_eV": 0.0, "states_at_fermi_level_per_eV_per_atom": 0.4, "unenhanced_sommerfeld_coefficient_mJ_per_K2_per_mol_of_atoms": 0.94, "density_g_per_cm3": 13.26, "volume_Å3_per_atom": 16.02, "magnetic_order": "none", "formation_energy_with_spin_orbit_eV_per_atom": -0.249, "band_gap_with_spin_orbit_eV": 0.0, "states_at_fermi_level_with_spin_orbit_per_eV_per_atom": 0.42, "dimensions_of_bonding": 3, "is_polar": false, "nearest_neighbours_Å": {"Pd–Sn": 2.72, "Pd–Au": 2.73}, "neighbours": {"Pd1": "2 Sn at 2.72 Å, 6 Pd (2 at 2.81 and 4 at 2.92 Å) and 4 Au (2 at 2.81 and 2 at 2.84 Å) [cuboctahedron]", "Pd2": "3 Au (1 at 2.73 and 2 at 2.81 Å), 1 Sn at 2.78 Å and 8 Pd at 2.79 to 2.92 Å [cuboctahedron]", "Au": "10 Pd (2 at 2.73, 6 at 2.81 and 2 at 2.84 Å) and 2 Sn at 3.02 Å [cuboctahedron]", "Sn": "8 Pd (4 at 2.72 and 4 at 2.78 Å) and 4 Au at 3.02 Å [cuboctahedron]"}, "lowest_mixture_of_other_formulas": [{"formula": "Pd5Au2Sn", "space_group": "I4/mmm", "share_of_atoms": 0.593, "formation_energy_eV_per_atom": -0.322, "structure_is_from": "Alexandria"}, {"formula": "Pd8Au2Sn", "space_group": "C2/m", "share_of_atoms": 0.407, "formation_energy_eV_per_atom": -0.246, "structure_is_by_analogy": true}], "energy_above_that_mixture_meV_per_atom": 45}, "notes_on_the_results": {"notes": ["No lower state came from starting with parallel spins."]}, "run_times": {"relaxation_and_ground_state": ["The learned potential PET-MAD, first guess at the structure, which DFT may not use (18 atoms): 13 s on 4 vCPUs (AMD EPYC).", "r²SCAN single point, 5 runs (18 atoms): from 23 s (108 k-points, spin-polarised, light settings) to 53 s (300 k-points) on 4 vCPUs (Intel Xeon), summing to 2.9 min.", "r²SCAN relaxation (18 atoms, 160 k-points, 5 steps): 22 s on 16 vCPUs (Intel Xeon).", "r²SCAN single point with band energies (18 atoms, 160 k-points, bands at 103 k-points): 11 s on 16 vCPUs (AMD EPYC).", "r²SCAN single point with density of states (18 atoms, 64 k-points, 512-point k-mesh for the density of states): 20 s on 16 vCPUs (Intel Xeon).", "r²SCAN+SOC single point with density of states (18 atoms, 64 k-points, 512-point k-mesh for the density of states): 75 s on 16 vCPUs (Intel Xeon).", "Together these used 47 vCPU-minutes."]}}